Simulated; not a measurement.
{"formula": "BaSr5Ca6", "space_group": "C2/m", "property": "orbital make-up of the electronic states", "method": {"name": "r²SCAN, with Löwdin's projections of the states", "program": "our DFT code", "known_error": "In our tests on 61 crystals, our DFT code and VASP agreed within 0.05 eV on a centre and 1 point on a share nine times in ten, but another choice of orbitals often changes a share by 10 to 60% of itself, and typically moves a centre by 0.1 eV, or by 0.3 for an early metal's d and 0.7 for a metal's p."}, "notes": ["Our DFT code projects the states on free atoms' orbitals, made orthogonal by Löwdin's method, and our own script averages over energy, so counts and shares are approximate."], "caution": "Some of these results are doubtful; see the notes after them.", "structure": {"cell": {"a": 7.151, "b": 12.395, "c": 13.887, "beta": 99.94}, "sites": [["Ba", "2a", 0, 0, 0], ["Sr", "2d", 0, 0.5, 0.5], ["Sr", "4g", 0, 0.3334, 0], ["Sr", "4h", 0, 0.1668, 0.5], ["Ca", "4i", 0.2522, 0, 0.7487], ["Ca", "8j", 0.2484, 0.3321, 0.7487]], "relaxed_in": "r²SCAN", "starting_structure": "a calculated one from the Alexandria database"}, "values": {"filled_shells": null, "shares_at_the_fermi_level_percent": null}, "ground_state": {"method": "r²SCAN", "program": "our DFT code", "energy_above_hull_meV_per_atom": 31, "magnetic_order": "antiferromagnetic"}, "notes_on_the_results": {"notes": ["A run for this analysis departs from the ground state's: a moment differs by 0.22 μB. So one of the two isn't converged, or they are in different states. For that reason its figures, which follow, don't count as the crystal's values. Filled states per atom, of the shells that this analysis covers, with their centre, and in brackets their mean energies around the 10% and the 90% mark: Ba 5p, 6.0 electrons at −14.49 eV (−14.55 to −14.43). Energies are from the Fermi level, and states are counted down to −17 eV. A shell may have gaps between its marks, and a little weight in a distant band can pull either one far out.", "A run for this analysis departs from the ground state's: a moment differs by 0.22 μB. So one of the two isn't converged, or they are in different states. For that reason its figures, which follow, don't count as the crystal's values. States at the Fermi level, per eV and per atom of each element: Ba 5d 1.165, Sr 4d 0.811 and Ca 3d 0.492. So the states there are 10% Ba 5d, 36% Sr 4d, 26% Ca 3d and 27% in other orbitals. The d shells of Ba, Sr and Ca are wide enough to take in part of their neighbours' states, so their shares can be too high. All the states, of both spins, per eV and atom: 0.937 at the Fermi level. Below it they average 1.140 over 0.3 eV and 0.845 over 1.5 eV, and above it 1.274 and 1.760. Within 1.5 eV of the Fermi level, and averaged over about 0.1 eV, that density is highest (2.35) at +0.95 eV. It is lowest (0.57) at the lower end of that range.", "The remaining notes are on the crystal's structure and ground state.", "DFT often gives a metal weak moments that the real one lacks, so this one's may not be real."]}, "run_times": {"this_property": ["Our DFT code, r²SCAN single point with density of states, 8 runs (24 atoms, 363-point k-mesh for the density of states, spin-polarised): from 8.7 min (108 k-points) to 36 min (243 k-points) on 16 vCPUs, summing to 2.5 h.", "Of these, the runs added for the analysis of the shells (methods run: r²SCAN) used 18 vCPU-hours.", "Of these, the runs added for the analysis of the Fermi level (methods run: r²SCAN) used 21 vCPU-hours.", "A calculation may also rest on runs that weren't added for it."]}}